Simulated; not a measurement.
{"formula": "Ta2O5", "space_group": "C2/c", "property": "surface energy and band edges", "of": {"face": "(1 0 0)", "termination": "O, with Ta at 0.81 Å beneath it as cut"}, "method": {"name": "r²SCAN on a slab, with HSE06 for the band edges that are marked so", "program": "dft", "known_error": "In our tests on ten faces, ionisation energies were on average 0.4 eV off in HSE06 and 0.8 in r²SCAN, and up to 1.1 and 1.7 too low (MgO), and seven faces' affinities 0.3 and 0.4 eV off on average, and up to 0.9 and 1.2; the surface energy is untested."}, "notes": ["The band edges are the crystal's own, and leave out the face's states in the gap.", "The cut breaks 14.9 Ta–O (2.13 Å) bonds per nm², for the two new faces together.", "The slab is bare and stoichiometric. A learned potential (PET-OMat) chose its cut and starting positions, from which r²SCAN relaxed it, with its middle held. A reconstruction may have been missed.", "The values leave out spin–orbit coupling.", "The remaining notes are on the crystal's structure and ground state.", "In a wide-gap oxide of Ti, V, Nb, Ta, Mo or W, the gap in r²SCAN is typically 0 to 15% below the measured edge of absorption, by our tests."], "structure": {"cell": {"a": 12.82, "b": 4.867, "c": 5.534, "beta": 103.83}, "sites": [["Ta", "8f", 0.1402, 0.2463, 0.2654], ["O", "4e", 0, 0.1031, 0.25], ["O", "8f", 0.1102, 0.4453, 0.9751], ["O", "8f", 0.2049, 0.0706, 0.6275]], "relaxed_in": "r²SCAN", "starting_structure": "a calculated one from the Open Quantum Materials Database", "slab": {"atoms": 42, "thickness_A": 18.7, "surface_cell": {"a": 4.87, "b": 5.53, "gamma": 90.0}}}, "values": {"surface_energy_J_per_m2": 1.02, "ionisation_energy_eV": 8.11, "electron_affinity_eV": 4.44, "ionisation_energy_hse06_eV": 8.91, "electron_affinity_hse06_eV": 4.18, "gap_at_face_eV": 2.02, "filled_surface_states_above_valence_top_eV": 1.64, "tensile_surface_stress_averaged_over_directions_N_per_m": 0.6, "outer_atoms_move_out_from_slab_middle_A": {"O": 0.04}}, "measured": ["Measured on Ta2O5 (phase not stated): electron affinity 3.3 eV.", "Measured on Ta2O5 (phase not stated): electron affinity 3.2 eV."], "ground_state": {"method": "r²SCAN", "program": "dft", "energy_above_hull_meV_per_atom": 0, "magnetic_order": "none"}, "run_times": {"this_property": ["The learned potential PET-OMat, first guess at the structure, which DFT may not use (14 atoms): 9 s on 4 vCPUs (AMD EPYC).", "The learned potential PET-OMat, screening and relaxations of candidate slabs, 3 runs (at most 128 atoms): from 91 s (1 face) to 8.8 min (16 faces) on 16 vCPUs, summing to 17 min.", "r²SCAN relaxation in a fixed cell (28 atoms, 12 k-points, cell with vacuum, 5 steps): 5 s on one H100 GPU.", "r²SCAN relaxation in a fixed cell, 5 runs (12 k-points, cell with vacuum): from 20 s (42 atoms, 3 steps) to 5.0 min (42 atoms, 7 steps) on 16 vCPUs, summing to 10 min.", "r²SCAN single point, 6 runs: from 5 s (14 atoms, 80 k-points) to 20 s (28 atoms, 9 k-points, cell with vacuum) on 4 vCPUs, summing to 77 s.", "r²SCAN single point, 6 runs (cell with vacuum): from 7 s (28 atoms, 15 k-points) to 56 s (70 atoms, 15 k-points) on 16 vCPUs (AMD EPYC), summing to 1.9 min.", "r²SCAN single point with band energies, 3 runs (cell with vacuum): from 29 s (42 atoms, 20 k-points, bands at 28 k-points) to 2.3 min (70 atoms, 15 k-points, bands at 29 k-points) on 16 vCPUs (AMD EPYC), summing to 3.4 min.", "r²SCAN single point with band energies, 2 runs (14 atoms, bands at 1 k-point): 4 s (48 k-points) and 12 s (36 k-points) on 4 vCPUs.", "HSE06 single point with band energies (14 atoms, 36 k-points, bands at 4 k-points): 53 s on 16 vCPUs (Intel Xeon).", "HSE06 single point, 3 runs (cell with vacuum): from 1.7 min (28 atoms, 6 k-points) to 6.4 min (42 atoms, 6 k-points) on 16 vCPUs, summing to 11 min.", "Together these used 12 vCPU-hours and 5 s of an H100.", "These runs were for 3 cuts of its faces together."]}}